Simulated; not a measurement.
{"formula": "GdBi3O4Br4", "space_group": "P4mm", "property": "Bader charges", "method": {"name": "r²SCAN+rVV10, with Bader's analysis of the density", "program": "our DFT code", "known_error": "In our tests on over 100 crystals, our DFT code's and VASP's mean charges of an element differed by 0.01 e in the median, and by about 0.3 e at most, in perchlorates, where our DFT code's match a calculation with all the electrons."}, "notes": ["Sites are numbered by element in the order of the structure's list, and are given only where an element's atoms differ by 0.05 e or more.", "A Bader charge is not an oxidation state: in a salt it's usually smaller, and in an alloy it also counts how the atoms share the space.", "Our own script averages the atoms' charges, and gives any maximum of the density on a bond between two like atoms of a non-metal or metalloid to those atoms.", "The values leave out spin–orbit coupling.", "The remaining notes are on the crystal's structure and ground state.", "Without spin–orbit coupling, a wide gap in r²SCAN+rVV10 of an oxide of Bi is typically within about 10% of the measured edge of absorption.", "With spin–orbit coupling a gap in r²SCAN+rVV10 is usually too narrow, so it needn't be nearer the real one than the gap without.", "r²SCAN+rVV10 can choose the wrong magnetic order, or give one to a crystal that really has none."], "caution": "The crystal's structure or ground state is in some doubt; see the notes after the results.", "values": {"mean_charges_e": {"Gd": 2.12, "Bi": 1.87, "O": -1.27, "Br": -0.66}, "charges_of_unlike_sites_e": {"O1": -1.3, "O2": -1.24, "Br1": -0.64, "Br2": -0.64, "Br3": -0.62, "Br4": -0.74}, "mean_basin_volumes_Å3": {"Gd": 15.7, "Bi": 18.6, "O": 12.1, "Br": 32.1}}, "structure": {"cell": {"a": 3.912, "c": 16.231}, "sites": [["Gd", "1a", 0, 0, 0], ["Bi", "1a", 0, 0, 0.4982], ["Bi", "1b", 0.5, 0.5, 0.1478], ["Bi", "1b", 0.5, 0.5, 0.6519], ["O", "2c", 0.5, 0, 0.0719], ["O", "2c", 0.5, 0, 0.5759], ["Br", "1a", 0, 0, 0.2463], ["Br", "1a", 0, 0, 0.7494], ["Br", "1b", 0.5, 0.5, 0.4044], ["Br", "1b", 0.5, 0.5, 0.9053]], "relaxed_in": "r²SCAN+rVV10", "starting_structure": "a calculated one, made by putting other elements into a structure from the Materials Project or the Crystallography Open Database and relaxing it with the learned potential PET-OMat"}, "ground_state": {"method": "r²SCAN+rVV10", "program": "our DFT code", "energy_above_hull_meV_per_atom": 3, "magnetic_order": "antiferromagnetic"}, "notes_on_the_results": {"notes": ["The remaining notes are on the crystal's structure and ground state.", "The crystal's relaxation moved far from the starting structure."]}, "run_times": {"this_property": ["Our DFT code, r²SCAN+rVV10 single point with Bader charges (24 atoms, 100 k-points, spin-polarised): 48 s on 16 vCPUs (Intel Xeon)."]}}